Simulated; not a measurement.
{"formula": "Ti3TaMo", "space_group": "C2/m", "property": "plasma frequency and Fermi velocity", "method": {"name": "r²SCAN", "program": "The DFT code and BoltzTraP2 26.3.1", "known_error": "In our tests on 28 metals, its plasma frequencies missed the measured ones by 13% in the median and were mostly too high, most of all in the magnets Fe and FeSn, at 1.7 and 2.6 times the measured."}, "notes": ["BoltzTraP2 interpolated the bands from 6841 irreducible k-points. The sums over the Fermi surface are at 300 K, without spin–orbit coupling. The plasma frequency is Drude's, unscreened. All electrons are taken to have one mean free path λ, which isn't calculated. Correlations that make electrons heavier are left out.", "These are the figures of the magnetic order that is given, and can change much with that order."], "caution": "The crystal's structure or ground state is in some doubt; see the notes after the results.", "structure": {"cell": {"a": 16.279, "b": 3.196, "c": 6.628, "beta": 101.37}, "sites": [["Ti", "4i", 0.0019, 0, 0.2199], ["Ti", "4i", 0.1919, 0, 0.8643], ["Ti", "4i", 0.4076, 0, 0.4545], ["Ta", "4i", 0.199, 0, 0.3441], ["Mo", "4i", 0.3959, 0, 0.9368]], "relaxed_in": "r²SCAN", "starting_structure": "a calculated one from the Alexandria database"}, "values": {"plasma_frequency_eV": 3.47, "rms_fermi_velocity_1e5_m_per_s": 2.57, "resistivity_times_mean_free_path_1e-16_ohm_m2": 11.3, "lowest_plasma_frequency_eV": 2.3, "highest_plasma_frequency_eV": 4.5, "resistivity_times_mean_free_path_along_best_axis_1e-16_ohm_m2": 7.01, "resistivity_times_mean_free_path_along_worst_axis_1e-16_ohm_m2": 24.1}, "ground_state": {"method": "r²SCAN", "program": "dft", "energy_above_hull_meV_per_atom": 55, "magnetic_order": "antiferromagnetic"}, "notes_on_the_results": {"notes": ["The plasma frequency is 4.50 eV along b, 3.24 along c and 2.30 normal to the bc plane, with a root mean square of 3.47. On their own k-mesh, these sums have 1.17 states per eV and atom at the Fermi level.", "The resistivity times λ is 7.01 × 10⁻¹⁶ Ω m² along b, 12.3 at 2° from c and 24.1 at 2° from the normal to the bc plane, with a harmonic mean of 11.3.", "The remaining notes are on the crystal's structure and ground state.", "Only some starts reach its moments, and DFT often gives such a metal moments that the real one lacks, so this one's may not be real."]}, "run_times": {"this_property": ["r²SCAN single point with band energies, 34 runs (20 atoms, 320 k-points, spin-polarised): from 88 s (bands at 380 k-points) to 4.6 min (bands at 316 k-points) on 16 vCPUs, summing to 86 min.", "BoltzTraP2, band interpolation and Boltzmann transport, 4 runs (20 atoms, 42 bands): from 6 s (122 irreducible k-points) to 35 s (2,564 irreducible k-points) on 4 vCPUs (Intel Xeon), summing to 58 s.", "BoltzTraP2, band interpolation and Boltzmann transport (20 atoms, 42 bands, 6,841 irreducible k-points): 2.6 min on 32 vCPUs (AMD EPYC).", "Together these used 24 vCPU-hours."]}}